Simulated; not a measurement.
{"formula": "MnTeSe4", "space_group": "C2/m", "property": "magnetic ground state among collinear orders", "method": {"name": "r²SCAN+rVV10", "program": "dft", "known_error": "On metals of V to Ni other than oxides and halides in our tests, it told rightly whether a magnet has a net moment or is an antiferromagnet in 82 of 96, made strong magnets' net moments 14% too large on average, and gave moments to 13 of 22 that have no magnetic order. Its competing phases and elements may have used one too. Put on one zero, their energies agreed within 0.13 meV per atom in nine of ten, but about one magnetic run in fifty ended in another state."}, "notes": ["The moments are spins alone, and a site's is that within a sphere whose radius is about 0.4 of its atom's shortest bond.", "A label such as Se1 counts that element's sites, in the structure's order.", "The values with spin–orbit coupling rest on a further run, with no atom moved and the spins started along c. All the others leave it out.", "The polarisation is averaged over about 0.1 eV.", "Moments that are too large can reverse the polarisation's sign, as they do in iron.", "In our tests, without rVV10, r²SCAN made most magnetic metals' net moments too large, a few by over half. A weak moment can be several times too large, and even a large one may not be real.", "Without a U, r²SCAN+rVV10 can turn an insulating sulfide or selenide with moments into a metal, as r²SCAN did GaV₄S₈ in our tests, though most such metals had no gap in HSE06 either."], "caution": "Some of these results are doubtful; see the notes after them.", "values": {"magnetic_order": "ferromagnetic", "kind_of_order_is_decided_in_this_method": true, "net_moment_μB_per_formula_unit": 3.02, "magnetisation_T": 0.24, "site_moments_μB": {"Mn": 3.42, "Te": 0.03, "Se1": -0.09, "Se2": -0.14}, "spin_polarisation_at_fermi_level_percent": 87, "with_spin_orbit": {"sizes_of_spin_moments_μB": {"Mn": 3.42}, "net_spin_moment_μB_per_formula_unit": 3.03}, "without_it_on_the_same_k_points": {"sizes_of_spin_moments_μB": {"Mn": 3.42}, "net_spin_moment_μB_per_formula_unit": 3.03}, "list_of_orders": [{"order": "parallel spins", "energy_meV_per_magnetic_atom": 0}, {"order": "spins opposed in none of the Mn–Mn pairs at 3.74 Å, half at 6.57 Å and none at 7.00 Å", "energy_meV_per_magnetic_atom": 16.8}, {"order": "spins opposed in none of the Mn–Mn pairs at 3.74 Å, all at 6.57 Å and none at 7.00 Å", "energy_meV_per_magnetic_atom": 29}, {"order": "spins opposed in none of the Mn–Mn pairs at 3.74 Å, all at 6.57 Å and all at 7.00 Å", "energy_meV_per_magnetic_atom": 32}, {"order": "spins opposed in all of the Mn–Mn pairs at 3.74 Å, all at 6.57 Å and half at 7.00 Å", "energy_meV_per_magnetic_atom": 59}]}, "structure": {"cell": {"a": 13.494, "b": 3.736, "c": 6.57, "beta": 118.49}, "sites": [["Mn", "2a", 0, 0, 0], ["Te", "2d", 0, 0.5, 0.5], ["Se", "4i", 0.1319, 0, 0.8286], ["Se", "4i", 0.377, 0, 0.7373]], "relaxed_in": "r²SCAN+rVV10", "starting_structure": "a calculated one from the Alexandria database"}, "ground_state": {"method": "r²SCAN+rVV10", "program": "dft", "energy_above_hull_meV_per_atom": 50}, "notes_on_the_results": {"notes": ["By their coarse meshes of k-points, the list's energies can be several meV off.", "This is the lowest state found from 12 collinear starts. The list's distances and energies, per Mn, are from rougher runs with fewer k-points, on the structure relaxed from parallel spins. With the two compared states relaxed and with the full k-points, the best other state of short period lies 18.4 meV per Mn higher. An order that turns over less often, as with two layers up and two down, lies closer to parallel spins, at +13.7 meV per Mn with the full k-points, but isn't counted as the best other state. The list leaves out further states, from +47 up."]}}